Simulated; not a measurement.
{"formula": "TiPdSn", "space_group": "F-43m", "property": "effective masses", "method": {"name": "r²SCAN without spin–orbit coupling or phonons, as the bare bands' conductivity masses, averaged over each edge's carriers at 300 K", "program": "The DFT code and BoltzTraP2 26.3.1", "known_error": "In our tests against HSE06 with spin–orbit coupling, r²SCAN's mean masses were 8% off for the electrons of 12 semiconductors and 13% off for the holes of nine, which were mostly too light."}, "notes": ["The distance to the next band is the least at one k-point, among the states within 0.1 eV of the edge.", "Spin–orbit coupling on its heavy atoms can change the masses markedly.", "Spin–orbit coupling splits a degenerate valence top, and in our tests on nine cubic crystals made the holes' density-of-states mass 1.8 times lighter.", "The remaining notes are on the crystal's structure and ground state.", "In an intermetallic compound, boride, carbide or silicide of a transition metal, the gap in r²SCAN can be too wide as well as too narrow."], "values": {"electron_mass_mₑ": 1.0, "electron_density_of_states_mass_mₑ": 2.2, "effective_density_of_conduction_states_at_300_K_per_cm3": 8.5e+19, "conduction_bottom_at": "X", "distance_to_the_next_conduction_band_eV": 0.26, "hole_mass_mₑ": 1.2, "hole_density_of_states_mass_mₑ": 4.1, "effective_density_of_valence_states_at_300_K_per_cm3": 2.1e+20, "valence_top_at": "Γ", "distance_to_the_next_valence_band_eV": 0.0}, "structure": {"cell": {"a": 6.17}, "sites": [["Ti", "4a", 0, 0, 0], ["Pd", "4c", 0.25, 0.25, 0.25], ["Sn", "4b", 0.5, 0.5, 0.5]], "relaxed_in": "r²SCAN", "starting_structure": "a calculated one from the Materials Project"}, "ground_state": {"method": "r²SCAN", "program": "dft", "energy_above_hull_meV_per_atom": 0, "magnetic_order": "none"}, "notes_on_the_results": {"notes": ["Three bands meet at the valence top."]}, "run_times": {"this_property": ["r²SCAN single point with band energies, 7 runs (3 atoms, 7×7×7 k-mesh): from 5 s (bands at 1 k-point) to 15 s (bands at 320 k-points) on 4 vCPUs (AMD EPYC), summing to 63 s.", "BoltzTraP2, band interpolation and Boltzmann transport (3 atoms, 5 bands, 556 irreducible k-points): 41 s on 4 vCPUs (Intel Xeon).", "Together these used 6.9 vCPU-minutes."]}}